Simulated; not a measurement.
{"formula": "CaRuO3", "space_group": "Cmcm", "property": "altermagnetism and spin splitting", "method": {"name": "r²SCAN", "program": "dft", "known_error": "Its classing of a given order agreed with a second analysis for all 137 antiferromagnets in our tests, so it is as sure as the calculated order and structure."}, "notes": ["The remaining notes are on the crystal's structure and ground state.", "r²SCAN can choose the wrong magnetic order, or give one to a crystal that really has none."], "caution": "The crystal's structure or ground state is in some doubt; see the notes after the results.", "structure": {"cell": {"a": 3.132, "b": 9.772, "c": 7.289}, "sites": [["Ca", "4c", 0, 0.2499, 0.25], ["Ru", "4a", 0, 0, 0], ["O", "4c", 0, 0.929, 0.25], ["O", "8f", 0, 0.3728, 0.5514]], "relaxed_in": "r²SCAN", "starting_structure": "a calculated one from the Alexandria database"}, "values": {"is_altermagnet": false, "largest_spin_moment_within_a_sphere_μB": 1.05, "best_other_order_less_best_altermagnet_meV_per_magnetic_atom": -19}, "ground_state": {"method": "r²SCAN", "program": "dft", "energy_above_hull_meV_per_atom": 0, "magnetic_order": "antiferromagnetic"}, "notes_on_the_results": {"notes": ["In the calculated order, spins are opposed in all of the Ru–Ru pairs at 3.13 Å and in all at 3.64 Å. The real crystal's pattern can be another.", "It isn't an altermagnet, since a translation takes one spin's atoms to the other's, which makes the two spins' bands the same at every k-point. Of the orders that were searched, the best altermagnet lies 19 meV per Ru higher. That compares the best order of each sort on the structure and k-points of the search's rougher runs, and so leaves out what each gains by relaxing.", "The remaining notes are on the crystal's structure and ground state.", "Without a U, the gap in r²SCAN of a compound with moments on an open d shell can be several times too narrow.", "The ground state leaves out spin–orbit coupling, which is strong on Ru, and can change or remove the moments, and with them the order and any gap."]}}